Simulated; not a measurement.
{"formula": "NaAcW2O8", "space_group": "I-4", "property": "relaxed structure and formation energy", "method": {"name": "r²SCAN", "program": "dft", "known_error": "On oxides and halides in our tests, it missed measured formation enthalpies by 0.07 eV per atom and volumes by 1% on average."}, "notes": ["A learned potential took the relaxation's first steps, and DFT finished it. No distortion of lower symmetry was looked for, except any that an order of spins or orbitals brings, so the crystal may be unstable against one.", "The values with spin–orbit coupling rest on a further run, with no atom moved. All the others leave it out.", "The hull is built from a list of measured and predicted phases of these elements, in the same method. Most of those were relaxed by a learned potential and then loosely by DFT, which in a few left the potential's cell as it was.", "In our tests the cohesive energies of 22 transition metals missed by 0.4 eV per atom on average, and a compound carries its elements' errors in proportion.", "A label such as W1 counts that element's sites, in the structure's order.", "The formation energy is relative to bcc Na, fcc Ac, bcc W and O₂ molecules.", "Our list of phases has no other structure of this formula, so none was compared.", "Actinium has no stable isotope, so this crystal is radioactive.", "In a wide-gap oxide of Ti, V, Nb, Ta, Mo or W, the gap in r²SCAN is typically 0 to 15% below the measured edge of absorption, by our tests."], "values": {"formation_energy_eV_per_atom": -2.759, "energy_above_hull_meV_per_atom": 0, "cohesive_energy_eV_per_atom": 6.36, "band_gap_eV": 4.87, "gap_is_direct": false, "least_direct_gap_eV": 4.9, "density_g_per_cm3": 7.05, "volume_Å3_per_atom": 14.64, "magnetic_order": "none", "formation_energy_with_spin_orbit_eV_per_atom": -2.749, "band_gap_with_spin_orbit_eV": 4.81, "least_direct_gap_with_spin_orbit_eV": 4.84, "dimensions_of_bonding": 3, "is_polar": false, "nearest_neighbours_Å": {"W–O": 1.78, "Ac–O": 2.56, "Na–O": 2.56}, "neighbours": {"Na": "8 O (4 at 2.56 and 4 at 2.64 Å) [NaO₈ triangular dodecahedron]", "Ac": "8 O (4 at 2.56 and 4 at 2.62 Å) [AcO₈ triangular dodecahedron]", "W1": "4 O at 1.78 Å [WO₄ tetrahedron]", "W2": "4 O at 1.79 Å [WO₄ tetrahedron, angles 107 to 114°]", "O1": "1 W at 1.78 Å, 1 Ac at 2.56 Å and 1 Na at 2.64 Å", "O2": "1 W at 1.79 Å, 1 Na at 2.56 Å and 1 Ac at 2.62 Å"}, "shortest_distances_of_other_pairs_Å": {"Na–W": 3.86, "Ac–W": 3.86}, "lowest_mixture_of_other_formulas": [{"formula": "Ac2W2O9", "space_group": "P-1", "share_of_atoms": 0.542, "formation_energy_eV_per_atom": -3.066, "structure_is_by_analogy": true}, {"formula": "Na2W2O7", "space_group": "Cmce", "share_of_atoms": 0.458, "formation_energy_eV_per_atom": -2.338, "structure_is_from": "the Materials Project"}], "energy_above_that_mixture_meV_per_atom": -26}, "structure": {"cell": {"a": 5.454, "c": 11.811}, "sites": [["Na", "2a", 0, 0, 0], ["Ac", "2c", 0, 0.5, 0.25], ["W", "2b", 0, 0, 0.5], ["W", "2d", 0, 0.5, 0.75], ["O", "8g", 0.1426, 0.2299, 0.4151], ["O", "8g", 0.1406, 0.7362, 0.8324]], "relaxed_in": "r²SCAN", "before_relaxation": {"source": "a calculated one from the Alexandria database", "space_group": "I-4", "cell": {"a": 5.53, "c": 11.939}, "sites": [["Na", "2a", 0, 0, 0], ["Ac", "2c", 0, 0.5, 0.25], ["W", "2b", 0, 0, 0.5], ["W", "2d", 0, 0.5, 0.75], ["O", "8g", 0.1428, 0.2323, 0.414], ["O", "8g", 0.146, 0.7366, 0.8326]]}}, "notes_on_the_results": {"notes": ["Through its 8 O, Na shares edges with 4 Ac, and corners with 8 W. Through its 8 O, Ac shares edges with 4 Na, and corners with 8 W. Through its 4 O, each W shares corners with 4 Na and 4 Ac.", "The relaxed crystal is itself among the listed phases, one from Alexandria.", "No moments survive from a start with parallel spins.", "The band gap is indirect, from Γ to the zone-boundary point k = (0, 0, 1). The least direct gap lies at Γ. Here k is in the reciprocal axes of the conventional cell."]}, "run_times": {"relaxation_and_ground_state": ["The learned potential PET-MAD, first guess at the structure, which DFT may not use (12 atoms): 10 s on 4 vCPUs (AMD EPYC).", "r²SCAN single point, 3 runs (12 atoms): from 11 s (32 k-points) to 52 s (75 k-points, spin-polarised) on 4 vCPUs (Intel Xeon), summing to 97 s.", "r²SCAN relaxation (12 atoms, 75 k-points, 5 steps): 75 s on 4 vCPUs (Intel Xeon).", "r²SCAN single point with band energies, 2 runs (12 atoms, 75 k-points): 13 s (bands at 6 k-points) and 26 s (bands at 49 k-points) on 4 vCPUs (Intel Xeon).", "r²SCAN+SOC single point with band energies (12 atoms, 32 k-points, bands at 7 k-points): 76 s on 4 vCPUs (Intel Xeon).", "Together these used 20 vCPU-minutes."]}}